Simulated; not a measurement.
{"series": "Responses to fields and strains: ZrO2 with 1 La on cation sites and 1 X on anion sites, in a cell of 32 formula units, stress-free", "what_changes": "the element X", "about": "These values are gathered from the members' own records, and the series may have further members that aren't given here. A pair of members is compared in the methods that have both. The methods disagree on it if two put it in opposite orders, each by more than any stated margin, and it's otherwise too close to tell if one is within that margin. Signs are counted likewise. A percentage is null where the mean size is within the margin. Agreement between methods doesn't show that they're right.", "quantities": [{"quantity": "the polar phase's mean static permittivity", "methods_and_checks": ["DFT, for one domain at 0 K, from structures that the learned potential PET-MAD proposed. Each functional has its own relaxations. Against measurements, the static permittivity of stress-free cells in r²SCAN+rVV10 had errors of −31 to +145% (8 values) in HfO2 and its alloys and −11 to +27% (6 values) in ZrO2 and its alloys."], "members": [{"member": "F", "r²SCAN+rVV10": 25.4, "r²SCAN": 26.3, "PBEsol": 26.8, "LDA": 24.9, "HSE06": 25.2}, {"member": "Cl", "r²SCAN+rVV10": 25.7, "r²SCAN": 26.6, "PBEsol": 27.0, "LDA": 25.1, "HSE06": 25.6}, {"member": "H", "r²SCAN+rVV10": 25.1, "r²SCAN": 26.0, "PBEsol": 26.5, "LDA": 24.7, "HSE06": 24.9}], "agreement": {"margin": 0.3, "all methods": {"on_each_member's_sign": {"agree": 3, "disagree": 0}, "on_each_pair's_order": {"agree": 1, "disagree": 0, "too_close_to_tell": 2}}, "r²SCAN against r²SCAN+rVV10": {"on_each_member's_sign": {"agree": 3, "disagree": 0}, "on_each_pair's_order": {"agree": 1, "disagree": 0, "too_close_to_tell": 2}, "mean_difference": 0.9, "mean_absolute_difference_as_percent_of_the_mean_size": 3.5, "mean_absolute_difference_in_changes_between_members_as_percent_of_their_mean_size": 0.0}, "PBEsol against r²SCAN+rVV10": {"on_each_member's_sign": {"agree": 3, "disagree": 0}, "on_each_pair's_order": {"agree": 1, "disagree": 0, "too_close_to_tell": 2}, "mean_difference": 1.37, "mean_absolute_difference_as_percent_of_the_mean_size": 5.4, "mean_absolute_difference_in_changes_between_members_as_percent_of_their_mean_size": 16.7}, "LDA against r²SCAN+rVV10": {"on_each_member's_sign": {"agree": 3, "disagree": 0}, "on_each_pair's_order": {"agree": 1, "disagree": 0, "too_close_to_tell": 2}, "mean_difference": -0.5, "mean_absolute_difference_as_percent_of_the_mean_size": 2.0, "mean_absolute_difference_in_changes_between_members_as_percent_of_their_mean_size": 33.3}, "HSE06 against r²SCAN+rVV10": {"on_each_member's_sign": {"agree": 3, "disagree": 0}, "on_each_pair's_order": {"agree": 1, "disagree": 0, "too_close_to_tell": 2}, "mean_difference": -0.167, "mean_absolute_difference_as_percent_of_the_mean_size": 0.7, "mean_absolute_difference_in_changes_between_members_as_percent_of_their_mean_size": 16.7}}}, {"quantity": "the polar phase's e33, in C/m²", "methods_and_checks": ["DFT, for one domain at 0 K, from structures that the learned potential PET-MAD proposed. Each functional has its own relaxations. Signs are for an axis along the polarisation, as counted from the fluorite structure. This quantity wasn't checked against measurements in HfO2 or ZrO2."], "members": [{"member": "F", "r²SCAN+rVV10": -1.73, "r²SCAN": -1.54, "PBEsol": -1.6, "LDA": -1.82, "HSE06": -1.45}, {"member": "Cl", "r²SCAN+rVV10": -1.64, "r²SCAN": -1.49, "PBEsol": -1.56, "LDA": -1.76, "HSE06": -1.46}, {"member": "H", "r²SCAN+rVV10": -1.66, "r²SCAN": -1.48, "PBEsol": -1.56, "LDA": -1.78, "HSE06": -1.4}], "agreement": {"margin": 0.015, "all methods": {"on_each_member's_sign": {"agree": 3, "disagree": 0}, "on_each_pair's_order": {"agree": 1, "disagree": 1, "too_close_to_tell": 1}}, "r²SCAN against r²SCAN+rVV10": {"on_each_member's_sign": {"agree": 3, "disagree": 0}, "on_each_pair's_order": {"agree": 2, "disagree": 0, "too_close_to_tell": 1}, "mean_difference": 0.173, "mean_absolute_difference_as_percent_of_the_mean_size": 10.3, "mean_absolute_difference_in_changes_between_members_as_percent_of_their_mean_size": 44.4}, "PBEsol against r²SCAN+rVV10": {"on_each_member's_sign": {"agree": 3, "disagree": 0}, "on_each_pair's_order": {"agree": 2, "disagree": 0, "too_close_to_tell": 1}, "mean_difference": 0.103, "mean_absolute_difference_as_percent_of_the_mean_size": 6.2, "mean_absolute_difference_in_changes_between_members_as_percent_of_their_mean_size": 55.6}, "LDA against r²SCAN+rVV10": {"on_each_member's_sign": {"agree": 3, "disagree": 0}, "on_each_pair's_order": {"agree": 3, "disagree": 0}, "mean_difference": -0.11, "mean_absolute_difference_as_percent_of_the_mean_size": 6.6, "mean_absolute_difference_in_changes_between_members_as_percent_of_their_mean_size": 33.3}, "HSE06 against r²SCAN+rVV10": {"on_each_member's_sign": {"agree": 3, "disagree": 0}, "on_each_pair's_order": {"agree": 1, "disagree": 1, "too_close_to_tell": 1}, "mean_difference": 0.24, "mean_absolute_difference_as_percent_of_the_mean_size": 14.3, "mean_absolute_difference_in_changes_between_members_as_percent_of_their_mean_size": 111.1}}}, {"quantity": "the polar phase's d33 with its plane clamped, in pm/V", "methods_and_checks": ["DFT, for one domain at 0 K, from structures that the learned potential PET-MAD proposed. Each functional has its own relaxations. Signs are for an axis along the polarisation, as counted from the fluorite structure. This quantity wasn't checked against measurements in HfO2 or ZrO2."], "members": [{"member": "F", "r²SCAN+rVV10": -4.81, "r²SCAN": -4.21, "PBEsol": -4.54, "LDA": -5.04, "HSE06": -3.79}, {"member": "Cl", "r²SCAN+rVV10": -4.64, "r²SCAN": -4.19, "PBEsol": -4.55, "LDA": -5.02, "HSE06": -3.94}, {"member": "H", "r²SCAN+rVV10": -4.59, "r²SCAN": -4.03, "PBEsol": -4.42, "LDA": -4.91, "HSE06": -3.66}], "agreement": {"margin": 0.05, "all methods": {"on_each_member's_sign": {"agree": 3, "disagree": 0}, "on_each_pair's_order": {"agree": 1, "disagree": 1, "too_close_to_tell": 1}}, "r²SCAN against r²SCAN+rVV10": {"on_each_member's_sign": {"agree": 3, "disagree": 0}, "on_each_pair's_order": {"agree": 1, "disagree": 0, "too_close_to_tell": 2}, "mean_difference": 0.537, "mean_absolute_difference_as_percent_of_the_mean_size": 11.5, "mean_absolute_difference_in_changes_between_members_as_percent_of_their_mean_size": 68.2}, "PBEsol against r²SCAN+rVV10": {"on_each_member's_sign": {"agree": 3, "disagree": 0}, "on_each_pair's_order": {"agree": 1, "disagree": 0, "too_close_to_tell": 2}, "mean_difference": 0.177, "mean_absolute_difference_as_percent_of_the_mean_size": 3.8, "mean_absolute_difference_in_changes_between_members_as_percent_of_their_mean_size": 81.8}, "LDA against r²SCAN+rVV10": {"on_each_member's_sign": {"agree": 3, "disagree": 0}, "on_each_pair's_order": {"agree": 1, "disagree": 0, "too_close_to_tell": 2}, "mean_difference": -0.31, "mean_absolute_difference_as_percent_of_the_mean_size": 6.6, "mean_absolute_difference_in_changes_between_members_as_percent_of_their_mean_size": 68.2}, "HSE06 against r²SCAN+rVV10": {"on_each_member's_sign": {"agree": 3, "disagree": 0}, "on_each_pair's_order": {"agree": 1, "disagree": 1, "too_close_to_tell": 1}, "mean_difference": 0.883, "mean_absolute_difference_as_percent_of_the_mean_size": 18.9, "mean_absolute_difference_in_changes_between_members_as_percent_of_their_mean_size": 145.5}}}, {"quantity": "the tetragonal phase's mean static permittivity", "methods_and_checks": ["DFT, for one domain at 0 K, from structures that the learned potential PET-MAD proposed. Each functional has its own relaxations. Against measurements, the static permittivity of stress-free cells in r²SCAN+rVV10 had errors of −31 to +145% (8 values) in HfO2 and its alloys and −11 to +27% (6 values) in ZrO2 and its alloys."], "members": [{"member": "F", "r²SCAN+rVV10": 50.3, "r²SCAN": 58.8, "PBEsol": 53.5, "LDA": 41.0, "HSE06": 55.4}, {"member": "Cl", "note": "In every method the tetragonal cell has distorted with the cell's own period, and only 19 to 77% of the Hf and Zr that could have eight bonds keep them. That can halve its permittivity.", "r²SCAN+rVV10": 50.6, "r²SCAN": 43.1, "PBEsol": 49.5, "LDA": 42.7, "HSE06": 27.8}, {"member": "H", "r²SCAN+rVV10": 57.5, "r²SCAN": 85.9, "PBEsol": 58.3, "LDA": 42.5, "HSE06": 272.6}], "agreement": {"margin": 0.4, "all methods": {"on_each_member's_sign": {"agree": 3, "disagree": 0}, "on_each_pair's_order": {"agree": 1, "disagree": 1, "too_close_to_tell": 1}}, "r²SCAN against r²SCAN+rVV10": {"on_each_member's_sign": {"agree": 3, "disagree": 0}, "on_each_pair's_order": {"agree": 2, "disagree": 0, "too_close_to_tell": 1}, "mean_difference": 9.8, "mean_absolute_difference_as_percent_of_the_mean_size": 28.0, "mean_absolute_difference_in_changes_between_members_as_percent_of_their_mean_size": 498.6}, "PBEsol against r²SCAN+rVV10": {"on_each_member's_sign": {"agree": 3, "disagree": 0}, "on_each_pair's_order": {"agree": 2, "disagree": 0, "too_close_to_tell": 1}, "mean_difference": 0.967, "mean_absolute_difference_as_percent_of_the_mean_size": 3.2, "mean_absolute_difference_in_changes_between_members_as_percent_of_their_mean_size": 59.7}, "LDA against r²SCAN+rVV10": {"on_each_member's_sign": {"agree": 3, "disagree": 0}, "on_each_pair's_order": {"agree": 1, "disagree": 0, "too_close_to_tell": 2}, "mean_difference": -10.7, "mean_absolute_difference_as_percent_of_the_mean_size": 20.3, "mean_absolute_difference_in_changes_between_members_as_percent_of_their_mean_size": 98.6}, "HSE06 against r²SCAN+rVV10": {"on_each_member's_sign": {"agree": 3, "disagree": 0}, "on_each_pair's_order": {"agree": 2, "disagree": 0, "too_close_to_tell": 1}, "mean_difference": 65.8, "mean_absolute_difference_as_percent_of_the_mean_size": 153.4, "mean_absolute_difference_in_changes_between_members_as_percent_of_their_mean_size": 3304.2}}}, {"quantity": "the monoclinic phase's mean static permittivity", "methods_and_checks": ["DFT, for one domain at 0 K, from structures that the learned potential PET-MAD proposed. Each functional has its own relaxations. Against measurements, the static permittivity of stress-free cells in r²SCAN+rVV10 had errors of −31 to +145% (8 values) in HfO2 and its alloys and −11 to +27% (6 values) in ZrO2 and its alloys."], "members": [{"member": "F", "r²SCAN+rVV10": 20.0, "r²SCAN": 20.4, "PBEsol": 20.9, "LDA": 19.7, "HSE06": 19.6}, {"member": "Cl", "r²SCAN+rVV10": 20.6, "r²SCAN": 21.0, "PBEsol": 21.5, "LDA": 20.2, "HSE06": 20.1}, {"member": "H", "r²SCAN+rVV10": 20.1, "r²SCAN": 20.5, "PBEsol": 20.9, "LDA": 19.8, "HSE06": 19.6}], "agreement": {"margin": 0.2, "all methods": {"on_each_member's_sign": {"agree": 3, "disagree": 0}, "on_each_pair's_order": {"agree": 2, "disagree": 0, "too_close_to_tell": 1}}, "r²SCAN against r²SCAN+rVV10": {"on_each_member's_sign": {"agree": 3, "disagree": 0}, "on_each_pair's_order": {"agree": 2, "disagree": 0, "too_close_to_tell": 1}, "mean_difference": 0.4, "mean_absolute_difference_as_percent_of_the_mean_size": 2.0, "mean_absolute_difference_in_changes_between_members_as_percent_of_their_mean_size": 0.0}, "PBEsol against r²SCAN+rVV10": {"on_each_member's_sign": {"agree": 3, "disagree": 0}, "on_each_pair's_order": {"agree": 2, "disagree": 0, "too_close_to_tell": 1}, "mean_difference": 0.867, "mean_absolute_difference_as_percent_of_the_mean_size": 4.3, "mean_absolute_difference_in_changes_between_members_as_percent_of_their_mean_size": 16.7}, "LDA against r²SCAN+rVV10": {"on_each_member's_sign": {"agree": 3, "disagree": 0}, "on_each_pair's_order": {"agree": 2, "disagree": 0, "too_close_to_tell": 1}, "mean_difference": -0.333, "mean_absolute_difference_as_percent_of_the_mean_size": 1.6, "mean_absolute_difference_in_changes_between_members_as_percent_of_their_mean_size": 16.7}, "HSE06 against r²SCAN+rVV10": {"on_each_member's_sign": {"agree": 3, "disagree": 0}, "on_each_pair's_order": {"agree": 2, "disagree": 0, "too_close_to_tell": 1}, "mean_difference": -0.467, "mean_absolute_difference_as_percent_of_the_mean_size": 2.3, "mean_absolute_difference_in_changes_between_members_as_percent_of_their_mean_size": 16.7}}}]}